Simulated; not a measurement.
{"fragment": "cyclo[CH(SiH3)CHCHCHCH]", "formula": "SiC5H8", "face": "hexagonal MoSi₂(10-11)", "about": "Part of a network of reactions for the thermal atomic layer deposition of MoSi2 on itself. The slab was cut from the crystal at rev-vdW-DF2's lattice (a = 4.612, c = 6.600 Å), and is 6.8 Å thick, with its lowest 45% of atoms held and Si outermost. In rev-vdW-DF2 it had the lowest surface energy, by only 0.7%, of 24 endings of 6 low-index faces that aren't polar, each in its smallest cell, at chemical potentials midway between those of the film's equilibria with its two neighbouring solids. In rev-vdW-DF2's tests of this slab with Cl, CO and an adatom, a finer k-mesh than the energies' moved an energy of adsorption by up to 0.02 eV (1.5%), a wider cell (where the site was the same) by 0.02 eV (1.3%), and more held layers by 0.03 eV (2.0%), where the percentages are of those energies' mean size. The solid MoSi2 of a cycle's reactions is the usual form, against which this one's static energy is +0.028 eV an atom in rev-vdW-DF2. The film is taken to be this form of the crystal, though it may grow in another, or be amorphous.", "method": "Plane-wave PAW DFT. rev-vdW-DF2 made the structures and vibrations, from starts that learned potentials proposed, and r²SCAN+rVV10, optB88-vdW and RPBE are single points on those structures. optB88-vdW is close kin to rev-vdW-DF2, so their agreement shows little, and RPBE has no dispersion, so it binds large fragments too weakly. A star marks what is adsorbed. Each fragment is alone in its cell on a clean face, where a film that grows is crowded and rough. Energies are electronic, with no zero-point energy unless they say so. The slab is Mo18Si42, with its lowest 27 atoms held, in a cell of 1.07 nm² by 25 Å, with a dipole correction. Its k-mesh is 2×2 shifted for structures and 3×3 for energies, which are extrapolated from a Gaussian smearing of 0.2 eV. Each energy had a search for lower electronic states. rev-vdW-DF2's also tested for a magnet, and the other methods have spin only where it found one. Free molecules and solids were relaxed in rev-vdW-DF2 too, in cells and meshes of their own, and each method has one cutoff for them and the slab. Atoms count as bonded within 1.22 times the sum of their covalent radii plus 0.1 Å, and hollows of different stacking aren't told apart. Wavenumbers are with the slab held still, so by the reduced mass the stretch of a bond to one of its atoms is too low, by up to about half where that atom is much the lighter.", "search": "The learned potential PET-MAD relaxed 112 starts, which were made by bringing the free molecule down onto the face, so a form that lies behind a barrier isn't among them. It then tried 96 changes to the lowest. Another learned potential relaxed 144 more starts. DFT relaxed 5 of the proposed structures.", "known_errors": ["Against 9 binding energies of H, O and small molecules on Ru, Rh and Ir, derived from measurements, the mean absolute error was 0.33 eV (29% of the mean size) in rev-vdW-DF2, 0.49 (43%) in r²SCAN+rVV10, 0.33 (29%) in optB88-vdW and 0.29 (25%) in RPBE. In rev-vdW-DF2, all of them were too strong. RPBE's error is mostly that of NH₃ and two alkanes, which it binds too weakly or not at all. In rev-vdW-DF2, 7 differences between them of over 0.2 eV (0.61 on average) were 25% off, and 100% had the right sign. So rev-vdW-DF2 missed our pass mark (0.2 eV and 25%, with differences under 50% off and 85% right in sign). Trends between faces are barely tested. No measured case had a halogen, a precursor or a large ligand, or was on Mo or a compound.", "A random 75 early fragments were searched again, about three times as hard and from another seed. In rev-vdW-DF2 that found a state over 0.1 eV lower (3% of a mean formation energy) in 6 of them, by at most 0.8 eV. The larger ones among them had had about 50 to 65 starts on PET-MAD, where later ones have 112."], "first_starts_that_became_something_else_on_PET-MAD": {"cyclo[CH(SiH2)CHCHCHCH]* + H*": 5}, "adsorption_energy_eV": {"reaction": "cyclo[CH(SiH3)CHCHCHCH](g) → cyclo[CH(SiH3)CHCHCHCH]*", "rev-vdW-DF2": -1.19, "r²SCAN+rVV10": -1.36, "optB88-vdW": -1.21, "RPBE": -0.21, "range": "1.15 eV, 116% of their mean size (0.17 eV without RPBE)", "signs": "agree"}, "formation_energy_eV": {"reaction": "SiH4(g) + 5 CH4(g) → cyclo[CH(SiH3)CHCHCHCH]* + 8 H2(g)", "rev-vdW-DF2": 4.8, "r²SCAN+rVV10": 5.4, "optB88-vdW": 4.75, "RPBE": 6.46, "range": "1.71 eV, 32% of their mean size (0.65 eV without RPBE)", "signs": "agree"}, "desorption": {"about": "Whole, by detailed balance with an ideal gas, assuming that every collision sticks with no barrier, on 15 sites a nm². It may react sooner. The adsorbate's atoms vibrate harmonically on a rigid slab, with imaginary modes and those under 50 cm⁻¹ raised to that, which understates the entropy of what is loosely bound.", "°C": [200, 300, 400], "rev-vdW-DF2_zero_point_change_on_adsorbing_eV": 0.03, "free_energy_of_adsorption_at_10_Pa_eV": {"rev-vdW-DF2": [0.19, 0.47, 0.75], "r²SCAN+rVV10": [0.02, 0.3, 0.57], "optB88-vdW": [0.17, 0.45, 0.73]}, "log10_rate_constant_per_s": {"rev-vdW-DF2": [5.9, 8.0, 9.4], "r²SCAN+rVV10": [4.1, 6.5, 8.1], "optB88-vdW": [5.7, 7.8, 9.3], "range": [1.8, 1.5, 1.3]}, "unbound_at_this_structure_or_too_weakly_bound_for_a_rate_in": ["RPBE"]}, "in_rev-vdW-DF2": {"bonded": "C to 1 Si (×2)", "bonds_to_the_slab_Å": {"C7–Si(s)": [1.92], "C9–Si(s)": [1.98]}, "own_bonds_Å": {"Si1–H2": 1.49, "Si1–H3": 1.5, "Si1–H4": 1.49, "Si1–C5": 1.9, "C5–C7": 1.56, "C7–C9": 1.55, "C9–C11": 1.49, "C5–C13": 1.5, "C11–C13": 1.34}, "bader_charge_e": -1.07, "bader_charges_e": {"Si1": 2.64, "C5": -0.63, "C7": -0.62, "C9": -0.53, "C11": -0.04, "C13": -0.04}, "work_function_eV": {"clean": 5.07, "with_it": 4.57}, "largest_move_of_a_slab_atom_Å": 0.28, "wavenumbers_cm-1": "47 59 67 124 156 167 206 254 355 480 527 588 639 710 741 772 789 875 892 912 918 921 929 993 1009 1022 1081 1100 1122 1190 1209 1235 1320 1579 2145 2157 2162 2838 2924 2944 3085 3106", "poses_and_their_eV_above_it_on_the_structures_mesh": [["C to 1 Si (×2)", 0.0], ["C to 1 Si (×2)", 0.09]], "structure_Å": "Si1 0.00 0.00 3.99; H2 1.20 0.10 4.87; H3 -0.40 1.37 3.54; H4 -1.13 -0.63 4.74; C5 0.45 -1.03 2.46; H6 -0.47 -1.04 1.83; C7 1.69 -0.44 1.72; H8 2.04 0.50 2.18; C9 2.81 -1.52 1.80; H10 3.71 -1.16 2.31; C11 2.15 -2.68 2.47; H12 2.66 -3.63 2.63; C13 0.87 -2.43 2.79; H14 0.19 -3.15 3.25; Si(s) 1.32 0.00 -0.11; Si(s) 3.42 -2.00 -0.03"}, "run_times": ["a search for a fragment's poses with the learned potential PET-MAD (74 atoms): 806 s on 16 vCPUs (AMD EPYC).", "relaxations with a learned potential, and not DFT (74 atoms): 31 s on one shared H100.", "rev-vdW-DF2 relaxation of a slab, 6 runs (60 to 74 atoms): 35 to 496 s each on 16 vCPUs (AMD EPYC, Intel Xeon).", "rev-vdW-DF2 single point on a slab, with a search for lower electronic states, 3 runs (60 to 74 atoms): 21 to 542 s each on 16 vCPUs (AMD EPYC, Intel Xeon).", "r²SCAN+rVV10 single point on a slab, with a search for lower electronic states, 2 runs (60 to 74 atoms): 94 to 169 s each on 16 vCPUs (Intel Xeon).", "optB88-vdW single point on a slab, with a search for lower electronic states, 2 runs (60 to 74 atoms): 38 to 40 s each on 16 vCPUs (Intel Xeon).", "RPBE single point on a slab, with a search for lower electronic states, 2 runs (60 to 74 atoms): 18 to 33 s each on 16 vCPUs (AMD EPYC, Intel Xeon).", "rev-vdW-DF2 force constants of an adsorbate by finite differences in the DFT code, 3 runs (74 atoms): 438 to 926 s each on 16 vCPUs (AMD EPYC, Intel Xeon)."]}